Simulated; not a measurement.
{"material": "SnS on WTeS", "family": "stacked monolayers of unlike semiconductors", "design": {"first": "WTeS", "second": "SnS"}, "what": "The band offsets of one monolayer on another. The barrier for an electron is the second sheet's conduction edge less the first's, and for a hole the first's valence edge less the second's. Where a sheet's two faces are of different elements, the one named last faces the other sheet. A polar sheet's free structure may be given either way up. No sheet's stability was tested. Structures are Cartesian, in Å.", "method": "Each free sheet is relaxed in r²SCAN+rVV10 within its structure type, after a rough relaxation in PBEsol. Its band edges against the vacuum are HSE06's, with r²SCAN's shift by spin–orbit coupling. A slightly strained common cell, relaxed in r²SCAN+rVV10, adds the dipole that joining makes. It stands for a twisted or incommensurate stack, on which the spacing and binding depend. The sheets' mixing of states and screening of each other are left out, as are excitons, and an alloy is one ordered cell. All is in VASP, without spin polarisation.", "check_against_measurements": {"summary": "No barrier for electrons was scored against a measurement in this family. Five between dichalcogenides of Mo, W or Pt were missed by 0.07 eV on average (Baranowski 2017, Li 2021, Catanzaro 2023, Zhao 2024, Zhang 2025). The one that was found for another sheet, from MoS₂ into BN, is converted from two measurements for holes that disagree (Xing 2020, Huberich 2026), and the calculation is 1.3 eV under their mean. The barrier for holes failed its check, mostly through doubtful measurements that it missed by up to 2.8 eV, as from WSe₂ into SnS₂ (Zribi 2019). It was 0.4 to 0.5 eV too small into BN from three dichalcogenides (Ulstrup 2019, Sushko 2020, Magorrian 2022), and 0.4 too large from MoSe₂ into PbI₂ (Xiao 2020). From WS₂ into GaS it is 0.97 eV, against 0.58 for stoichiometric GaS and 0.92 for a sulphur-poor film (Lu 2021). The least change below is a guess from those misses. No binding energy was checked.", "properties": {"barrier for electrons": {"bar": "unchecked", "least_change_taken_as_resolved": "0.6 eV"}}, "failed": {"barrier for holes": "an error in a change of 1.12 eV, against a bar of 0.35 and 1.07 for predicting no change, mostly through three doubtful measurements among nine"}}, "first": {"name": "WTeS", "formula": "WTeS", "structure_type": "trigonal prisms, like MoS₂", "edges_against_the_facing_vacuum_eV": {"r2SCAN": {"valence": -5.868, "conduction": -4.512}, "HSE06": {"valence": -6.12, "conduction": -4.383}, "HSE06_with_spin_orbit_shift": {"valence": -6.078, "conduction": -4.428}}, "edges_in_this_cell's_zone": ["0.06 Å⁻¹ from Γ", "K"], "gap_eV": 1.649, "least_direct_gap_eV": 1.746, "vacuum_rise_from_far_to_facing_side_eV": 1.481, "before_relaxing": {"symbols": ["S", "W", "Te"], "cell": [[3.1702, 0.0, 0.0], [-1.5851, 2.745474, 0.0], [0.0, 0.0, 17.635568]], "positions": [[0.0, 1.830316, 7.0], [0.0, 0.0, 8.583144], [0.0, 1.830316, 10.635568]]}, "relaxed": {"symbols": ["S", "W", "Te"], "cell": [[3.349885, 0.0, 0.0], [-1.674943, 2.901086, 0.0], [0.0, 0.0, 17.371237]], "positions": [[-0.0, 1.934057, 7.0], [-0.0, 0.0, 8.476005], [-0.0, 1.934057, 10.371237]]}}, "second": {"name": "SnS", "formula": "SnS", "structure_type": "puckered, like black phosphorus", "edges_against_the_facing_vacuum_eV": {"r2SCAN": {"valence": -4.925, "conduction": -3.03}, "HSE06": {"valence": -5.128, "conduction": -2.912}, "HSE06_with_spin_orbit_shift": {"valence": -5.123, "conduction": -2.997}}, "edges_in_this_cell's_zone": ["0.56 Å⁻¹ from Γ", "0.66 Å⁻¹ from Γ"], "gap_eV": 2.126, "least_direct_gap_eV": 2.324, "vacuum_rise_from_far_to_facing_side_eV": -0.0, "before_relaxing": {"symbols": ["Sn", "S", "Sn", "S"], "cell": [[4.026, 0.0, 0.0], [0.0, 4.4408, 0.0], [0.0, 0.0, 16.5864]], "positions": [[0.0, 0.177632, 9.5864], [2.013, 2.042768, 9.5864], [2.013, 2.398032, 7.0], [0.0, -0.177632, 7.0]]}, "relaxed": {"symbols": ["Sn", "S", "Sn", "S"], "cell": [[3.966142, 0.0, 0.0], [0.0, 4.347258, 0.0], [0.0, 0.0, 16.953471]], "positions": [[0.0, 0.215361, 9.953471], [1.983071, 1.958268, 9.53263], [1.983071, 2.38899, 7.0], [0.0, 4.131897, 7.420841]]}}, "alignment": "type II, with electrons in WTeS and holes in SnS, 0.85 eV apart", "barriers_from_first_into_second_eV": {"electron": 1.281, "hole": -0.804}, "stack": {"principal_strains": [[0.0128, -0.0133], [0.0138, -0.0123]], "spacing_A": 3.273, "rigid_binding_meV_per_A2": 19.53, "rise_of_second_sheet_by_the_dipole_eV": -0.15, "before_relaxing": {"symbols": ["S", "W", "Te", "S", "W", "Te", "S", "W", "Te", "S", "W", "Te", "S", "W", "Te", "S", "W", "Te", "S", "W", "Te", "S", "W", "Te", "S", "W", "Te", "S", "W", "Te", "S", "W", "Te", "S", "W", "Te", "S", "W", "Te", "S", "W", "Te", "S", "W", "Te", "S", "W", "Te", "Sn", "S", "Sn", "S", "Sn", "S", "Sn", "S", "Sn", "S", "Sn", "S", "Sn", "S", "Sn", "S", "Sn", "S", "Sn", "S", "Sn", "S", "Sn", "S", "Sn", "S", "Sn", "S", "Sn", "S", "Sn", "S", "Sn", "S", "Sn", "S"], "cell": [[11.752305, 0.0, 0.0], [-2e-06, 13.221867, 0.0], [0.0, 0.0, 24.203708]], "positions": [[9.793586, 9.916401, 10.371237], [8.814227, 11.569134, 8.895232], [9.793586, 9.916401, 7.0], [3.917433, 9.916401, 10.371237], [2.938075, 11.569134, 8.895232], [3.917433, 9.916401, 7.0], [6.85551, 8.263667, 10.371237], [5.876151, 9.916401, 8.895232], [6.85551, 8.263667, 7.0], [9.793586, 6.610934, 10.371237], [8.814227, 8.263667, 8.895232], [9.793586, 6.610934, 7.0], [0.979357, 8.263667, 10.371237], [-1e-06, 9.916401, 8.895232], [0.979357, 8.263667, 7.0], [3.917434, 6.610934, 10.371237], [2.938075, 8.263667, 8.895232], [3.917434, 6.610934, 7.0], [6.85551, 4.9582, 10.371237], [5.876152, 6.610934, 8.895232], [6.85551, 4.9582, 7.0], [9.793586, 3.305467, 10.371237], [8.814228, 4.9582, 8.895232], [9.793586, 3.305467, 7.0], [0.979358, 4.9582, 10.371237], [-1e-06, 6.610934, 8.895232], [0.979358, 4.9582, 7.0], [3.917434, 3.305467, 10.371237], [2.938076, 4.9582, 8.895232], [3.917434, 3.305467, 7.0], [6.85551, 1.652734, 10.371237], [5.876152, 3.305467, 8.895232], [6.85551, 1.652734, 7.0], [9.793587, 0.0, 10.371237], [8.814228, 1.652733, 8.895232], [9.793587, 0.0, 7.0], [0.979358, 1.652734, 10.371237], [-0.0, 3.305467, 8.895232], [0.979358, 1.652734, 7.0], [3.917434, 0.0, 10.371237], [2.938076, 1.652733, 8.895232], [3.917434, 0.0, 7.0], [6.855509, 11.569134, 10.371237], [5.876152, -0.0, 8.895232], [6.855509, 11.569134, 7.0], [0.979357, 11.569134, 10.371237], [0.0, 0.0, 8.895232], [0.979357, 11.569134, 7.0], [0.31, 0.388335, 14.250237], [2.268717, 2.15531, 14.671078], [2.268717, 2.591979, 17.203708], [0.31, 4.358954, 16.782867], [0.309999, 4.795624, 14.250237], [2.268717, 6.562599, 14.671078], [2.268717, 6.999269, 17.203708], [0.309999, 8.766243, 16.782867], [0.309999, 9.202913, 14.250237], [2.268716, 10.969888, 14.671078], [2.268716, 11.406558, 17.203708], [0.309998, 13.173533, 16.782867], [4.227435, 0.388335, 14.250237], [6.186152, 2.15531, 14.671078], [6.186152, 2.591979, 17.203708], [4.227434, 4.358954, 16.782867], [4.227434, 4.795624, 14.250237], [6.186152, 6.562599, 14.671078], [6.186152, 6.999269, 17.203708], [4.227434, 8.766243, 16.782867], [4.227434, 9.202913, 14.250237], [6.186151, 10.969888, 14.671078], [6.186151, 11.406558, 17.203708], [4.227433, 13.173533, 16.782867], [8.14487, 0.388335, 14.250237], [10.103587, 2.15531, 14.671078], [10.103587, 2.591979, 17.203708], [8.144869, 4.358954, 16.782867], [8.144869, 4.795624, 14.250237], [10.103586, 6.562599, 14.671078], [10.103586, 6.999269, 17.203708], [8.144869, 8.766243, 16.782867], [8.144869, 9.202913, 14.250237], [10.103586, 10.969888, 14.671078], [10.103586, 11.406558, 17.203708], [8.144868, 13.173533, 16.782867]]}, "relaxed": {"symbols": ["S", "W", "Te", "S", "W", "Te", "S", "W", "Te", "S", "W", "Te", "S", "W", "Te", "S", "W", "Te", "S", "W", "Te", "S", "W", "Te", "S", "W", "Te", "S", "W", "Te", "S", "W", "Te", "S", "W", "Te", "S", "W", "Te", "S", "W", "Te", "S", "W", "Te", "S", "W", "Te", "Sn", "S", "Sn", "S", "Sn", "S", "Sn", "S", "Sn", "S", "Sn", "S", "Sn", "S", "Sn", "S", "Sn", "S", "Sn", "S", "Sn", "S", "Sn", "S", "Sn", "S", "Sn", "S", "Sn", "S", "Sn", "S", "Sn", "S", "Sn", "S"], "cell": [[11.752305, 0.0, 0.0], [-2e-06, 13.221867, 0.0], [0.0, 0.0, 23.598305]], "positions": [[9.804153, 9.909889, 10.394338], [8.811444, 11.568695, 8.921427], [9.795306, 9.915543, 7.021118], [3.916843, 9.926588, 10.369985], [2.924111, 11.569968, 8.89213], [3.924684, 9.915831, 7.005699], [6.852682, 8.262139, 10.389776], [5.871973, 9.918537, 8.909803], [6.859891, 8.265315, 7.013236], [9.796946, 6.60953, 10.390886], [8.804311, 8.26328, 8.915347], [9.79285, 6.611037, 7.014633], [0.993756, 8.258, 10.376239], [11.750311, 9.914814, 8.909374], [0.981917, 8.264219, 7.00822], [3.924821, 6.611345, 10.390501], [2.935553, 8.2625, 8.902212], [3.922782, 6.611452, 7.005578], [6.851238, 4.960813, 10.38409], [5.867628, 6.612486, 8.906547], [6.858507, 4.957664, 7.013648], [9.802082, 3.31313, 10.398031], [8.805413, 4.957473, 8.913194], [9.794827, 3.306325, 7.017883], [0.995439, 4.962726, 10.369638], [11.747197, 6.611817, 8.905101], [0.982552, 4.958258, 7.009959], [3.9192, 3.297532, 10.380533], [2.940409, 4.958245, 8.902201], [3.924362, 3.306446, 7.003447], [6.857342, 1.65064, 10.391828], [5.867209, 3.303591, 8.909069], [6.863938, 1.651656, 7.017622], [9.80708, 0.000813, 10.395374], [8.812004, 1.654819, 8.920617], [9.792904, 0.000633, 7.021729], [0.985494, 1.653612, 10.385049], [11.746051, 3.307587, 8.909569], [0.976217, 1.652971, 7.007427], [3.910767, 13.220897, 10.355591], [2.928818, 1.654873, 8.894589], [3.922094, 0.000932, 7.0], [6.860222, 11.570773, 10.395903], [5.86978, 13.220486, 8.907924], [6.864717, 11.569899, 7.016218], [0.985468, 11.568794, 10.390279], [11.748097, 13.220934, 8.908226], [0.97474, 11.569094, 7.004135], [0.309285, 0.385321, 13.634368], [2.2701, 2.158969, 14.030161], [2.269392, 2.598714, 16.577817], [0.303021, 4.346122, 16.227193], [0.286367, 4.784051, 13.680829], [2.247927, 6.557986, 14.022559], [2.266298, 6.999827, 16.575598], [0.307749, 8.762502, 16.207014], [0.294963, 9.22123, 13.664046], [2.28382, 10.960968, 14.028891], [2.265812, 11.408487, 16.578663], [0.313388, 13.165347, 16.188223], [4.237652, 0.391376, 13.70172], [6.188464, 2.175291, 14.046724], [6.187241, 2.605612, 16.58579], [4.224257, 4.358151, 16.187463], [4.228953, 4.816719, 13.639145], [6.201538, 6.56232, 14.028961], [6.188422, 7.001995, 16.57906], [4.226064, 8.75354, 16.219508], [4.231168, 9.176086, 13.665692], [6.176024, 10.955354, 14.038871], [6.189159, 11.407197, 16.585947], [4.228505, 13.165595, 16.243174], [8.132831, 0.389592, 13.637062], [10.098452, 2.134397, 14.03678], [10.099297, 2.58652, 16.587328], [8.151797, 4.350486, 16.198944], [8.161595, 4.796606, 13.653588], [10.106237, 6.572787, 14.061966], [10.102476, 7.006183, 16.598305], [8.14618, 8.758984, 16.194605], [8.151774, 9.209654, 13.647696], [10.09426, 10.993779, 14.045467], [10.102147, 11.420155, 16.585531], [8.135924, 13.165928, 16.187513]]}}, "run_times": ["r²SCAN+rVV10 relaxation of a free sheet in VASP, on 10×10 k-points (3 atoms): 247 s on 16 vCPUs (Intel Xeon).", "r²SCAN and HSE06 bands of a free sheet in VASP, on 18×18 k-points (3 atoms): 421 s on 16 vCPUs (AMD EPYC).", "r²SCAN bands of a free sheet with spin–orbit coupling in VASP, on 36×36 k-points, 2 runs (3 to 4 atoms): 406 to 2,094 s each on 16 vCPUs (AMD EPYC, Intel Xeon).", "r²SCAN+rVV10 relaxation of a free sheet in VASP, on 8×8 k-points (4 atoms): 1,563 s on 16 vCPUs (AMD EPYC).", "r²SCAN and HSE06 bands of a free sheet in VASP, on 12×12 k-points (4 atoms): 526 s on 16 vCPUs (AMD EPYC).", "r²SCAN+rVV10 search for the stack's spacing in VASP, on 2×2 k-points (84 atoms): 4,990 s on 60 vCPUs (AMD EPYC).", "r²SCAN+rVV10 relaxation of the stack in VASP, on 2×2 k-points, 2 runs (84 atoms): 1,401 to 11,978 s each on 60 vCPUs (AMD EPYC).", "r²SCAN+rVV10 energy and dipole of the stack in VASP, on 2×2 k-points (84 atoms): 1,033 s on 60 vCPUs (AMD EPYC).", "r²SCAN+rVV10 energy and dipole of the stack's lower sheet in VASP, on 2×2 k-points (48 atoms): 497 s on 60 vCPUs (AMD EPYC).", "r²SCAN+rVV10 energy and dipole of the stack's upper sheet in VASP, on 2×2 k-points (36 atoms): 1,085 s on 60 vCPUs (AMD EPYC)."]}